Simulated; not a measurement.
{"formula": "Mg2VPd9", "space_group": "P4/mmm", "property": "altermagnetism and spin splitting", "method": {"name": "r²SCAN", "program": "dft", "known_error": "Its classing of a given order agreed with a second analysis for all 137 antiferromagnets in our tests, so it is as sure as the calculated order and structure."}, "notes": ["In the calculated order, spins are opposed in all of the V–V pairs at 3.90 Å and in none at 5.51 Å. The real crystal's pattern can be another.", "The remaining notes are on the crystal's structure and ground state.", "r²SCAN can give a metal moments that are too large, or that the real one lacks, and can choose the wrong order."], "values": {"is_altermagnet": false, "largest_spin_moment_within_a_sphere_μB": 1.58}, "structure": {"cell": {"a": 3.896, "c": 11.814}, "sites": [["Mg", "2g", 0, 0, 0.3334], ["V", "1a", 0, 0, 0], ["Pd", "1c", 0.5, 0.5, 0], ["Pd", "2e", 0, 0.5, 0.5], ["Pd", "2h", 0.5, 0.5, 0.3292], ["Pd", "4i", 0, 0.5, 0.1595]], "relaxed_in": "r²SCAN", "starting_structure": "a calculated one from the Alexandria database"}, "ground_state": {"method": "r²SCAN", "program": "dft", "energy_above_hull_meV_per_atom": 8, "magnetic_order": "antiferromagnetic"}, "notes_on_the_results": {"notes": ["It isn't an altermagnet, since a translation takes one spin's atoms to the other's, which makes the two spins' bands the same at every k-point. None of the orders that were searched is one."]}}